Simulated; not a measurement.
{"formula": "Co3RhPt4", "space_group": "Pmma", "property": "Bader charges", "method": {"name": "r²SCAN, with Bader's analysis of the density", "program": "our DFT code", "known_error": "In our tests on over 100 crystals, our DFT code's and VASP's mean charges of an element differed by 0.01 e in the median, and by about 0.3 e at most, in perchlorates, where our DFT code's match a calculation with all the electrons."}, "notes": ["A Bader charge is not an oxidation state: in a salt it's usually smaller, and in an alloy it also counts how the atoms share the space.", "Our own script averages the atoms' charges, and gives any maximum of the density on a bond between two like atoms of a non-metal or metalloid to those atoms.", "Electrons between the atoms, as in an electride, count as an atom's unless the density has a maximum there.", "The values leave out spin–orbit coupling.", "The remaining notes are on the crystal's structure and ground state.", "r²SCAN puts the magnetic metals Cr, Fe and Co too low in energy beside many of their compounds, so one that has been made can seem unstable, most of all where that element is among its competing phases.", "The magnetic orders were compared without spin–orbit coupling, which is strong on Rh, and can change which is lowest.", "r²SCAN can give a metal moments that are too large, or that the real one lacks, and can choose the wrong order."], "values": {"mean_charges_e": {"Co": 0.61, "Rh": 0.09, "Pt": -0.48}, "mean_basin_volumes_Å3": {"Co": 10.1, "Rh": 13.6, "Pt": 16.6}}, "structure": {"cell": {"a": 8.767, "b": 5.369, "c": 4.682}, "sites": [["Co", "2a", 0, 0, 0], ["Co", "2e", 0.25, 0, 0.3248], ["Co", "2f", 0.25, 0.5, 0.3234], ["Rh", "2b", 0, 0.5, 0], ["Pt", "4h", 0, 0.2463, 0.5], ["Pt", "4k", 0.25, 0.2497, 0.8349]], "relaxed_in": "r²SCAN", "starting_structure": "a calculated one from the Alexandria database"}, "ground_state": {"method": "r²SCAN", "program": "our DFT code", "energy_above_hull_meV_per_atom": 26, "magnetic_order": "ferromagnetic"}, "run_times": {"this_property": ["Our DFT code, r²SCAN single point with Bader charges (16 atoms, 432 k-points, spin-polarised): 2.5 min on 16 vCPUs (Intel Xeon)."]}}